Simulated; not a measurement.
{"formula": "Tl2BaPuBr8", "space_group": "P2/m", "property": "relaxed structure and formation energy", "method": {"name": "r²SCAN+rVV10", "program": "dft", "known_error": "On compounds of Pa to Cm in our tests, with or without rVV10, it missed over 50 measured formation enthalpies by 0.07 to 0.08 eV per atom and 147 volumes by 2.2% on average."}, "notes": ["A learned potential took the relaxation's first steps, and DFT finished it. No distortion of lower symmetry was looked for, except any that an order of spins or orbitals brings, so the crystal may be unstable against one.", "The values with spin–orbit coupling rest on a further run, with no atom moved and the spins started along c. All the others leave it out. With Pa to Cm we haven't tested the coupling's effect on the formation energy against measurement, and it can differ much between functionals and between programs.", "The hull is built from a list of measured and predicted phases of these elements, in the same method. Most of those were relaxed by a learned potential and then loosely by DFT, which in a few left the potential's cell as it was.", "In our tests the cohesive energies of Th to Cm missed by up to 1 eV per atom.", "Without spin–orbit coupling, which lowers free atoms of Tl, Pb, Bi and Po, the cohesive energy is too high.", "The density takes Pu's mass number as 244.", "A label such as Br1 counts that element's sites, in the structure's order.", "Our list of phases has no other structure of this formula, so none was compared.", "A partly filled 5f shell has several states in r²SCAN, and a calculation can end in one that is up to 0.1 eV per atom above the lowest, with another gap and another ranking of the magnetic orders.", "The moments on plutonium are the spins alone, without the orbital moment, which opposes the spin and is usually as large or larger. The real moments on plutonium, and their order, may be quite different, or they may vanish. With five 5f electrons plutonium's real moment is about 1 μB at most, and with six it is zero, so a larger spin here doesn't mean a larger real moment.", "Plutonium has no stable isotope, so this crystal is radioactive.", "Its gap is called direct or indirect in the zone of the magnetic cell, which is twice as large as the crystal's primitive cell and folds its bands. r²SCAN puts the filled 5f levels of plutonium too high and the empty ones too low, so the real gap may be much wider than r²SCAN's, as it was by 1.5 to 2 eV in our tests of three dioxides.", "r²SCAN+rVV10 can choose the wrong magnetic order, or give one to a crystal that really has none."], "caution": "Some of these results are doubtful; see the notes after them.", "values": {"formation_energy_eV_per_atom": -1.568, "energy_above_hull_meV_per_atom": 81, "cohesive_energy_eV_per_atom": 3.44, "band_gap_eV": 0.55, "gap_is_direct": false, "least_direct_gap_eV": 0.56, "density_g_per_cm3": 5.55, "volume_Å3_per_atom": 35.66, "magnetic_order": "antiferromagnetic", "kind_of_order_is_decided_in_this_method": false, "net_moment_μB_per_formula_unit": 0.0, "formation_energy_with_spin_orbit_eV_per_atom": -1.543, "band_gap_with_spin_orbit_eV": 0.56, "dimensions_of_bonding": 3, "is_polar": false, "nearest_neighbours_Å": {"Pu–Br": 2.74, "Tl–Br": 3.17, "Ba–Br": 3.24}, "neighbours": {"Tl": "8 Br at 3.17 to 3.70 Å", "Ba": "8 Br (2 at 3.24, 4 at 3.36 and 2 at 3.58 Å)", "Pu": "6 Br (2 at 2.74 and 4 at 2.83 Å) [PuBr₆ octahedron, angles 80 to 100°]", "Br1": "2 Tl at 3.17 Å and 2 Ba at 3.24 and 3.58 Å", "Br2": "1 Pu at 2.74 Å and 2 Tl at 3.32 Å", "Br3": "1 Pu at 2.83 Å, 1 Ba at 3.36 Å and 2 Tl at 3.39 and 3.70 Å"}, "lowest_mixture_of_other_formulas": [{"formula": "Tl2PuBr6", "space_group": "P2_1/c", "share_of_atoms": 0.75, "formation_energy_eV_per_atom": -1.346, "structure_is_from": "Alexandria"}, {"formula": "BaBr2", "space_group": "Pnma", "share_of_atoms": 0.25, "formation_energy_eV_per_atom": -2.556, "structure_is_from": "the Materials Project"}], "energy_above_that_mixture_meV_per_atom": 81}, "structure": {"cell": {"a": 7.673, "b": 9.985, "c": 5.735, "beta": 103.12}, "sites": [["Tl", "2i", 0, 0.2458, 0], ["Ba", "1g", 0.5, 0, 0.5], ["Pu", "1h", 0.5, 0.5, 0.5], ["Br", "2m", 0.2534, 0, -0.039], ["Br", "2n", 0.2843, 0.5, 0.0479], ["Br", "4o", 0.2741, 0.283, 0.5495]], "relaxed_in": "r²SCAN+rVV10", "before_relaxation": {"source": "a calculated one from the Alexandria database", "space_group": "P2/m", "cell": {"a": 7.362, "b": 9.424, "c": 7.433, "beta": 91.73}, "sites": [["Tl", "2i", 0, 0.2505, 0], ["Ba", "1g", 0.5, 0, 0.5], ["Pu", "1h", 0.5, 0.5, 0.5], ["Br", "2m", 0.2404, 0, 0.1492], ["Br", "2n", 0.3035, 0.5, 0.1837], ["Br", "4o", 0.2745, 0.2849, 0.6303]]}}, "notes_on_the_results": {"notes": ["The crystal's relaxation moved far from the starting structure.", "Through its 8 Br, Tl shares edges with 4 Tl, 4 Ba and 2 Pu, and corners with 2 Pu. Through its 8 Br, Ba shares edges with 8 Tl, 2 Ba and 2 Pu. Through its 6 Br, Pu shares edges with 4 Tl and 2 Ba, and corners with 4 Tl.", "The formation energy is relative to hcp Tl, bcc Ba, distorted δ-Pu (not its usual form, antiferromagnetic in r²SCAN+rVV10, unlike the real metal) and solid Br₂.", "The magnetic order is undecided, since the lowest states are too close to rank with confidence.", "Spin–orbit coupling changes the gap by at most a third, and on average narrows the direct gaps by under a third of the least one, so the bands are taken not to be inverted by it."]}, "run_times": {"relaxation_and_ground_state": ["The learned potential PET-OMat, first guess at the structure, which DFT may not use (12 atoms): 14 s on 4 vCPUs (Intel Xeon).", "r²SCAN+rVV10 single point (12 atoms, 24 k-points, spin-polarised): 2.5 min on 4 vCPUs (Intel Xeon).", "r²SCAN+rVV10 single point, 18 runs (spin-polarised): from 19 s (12 atoms, 48 k-points, light settings) to 67 s (24 atoms, 30 k-points, light settings) on 16 vCPUs, summing to 13 min.", "r²SCAN+rVV10 relaxation, 5 runs (spin-polarised): from 60 s (12 atoms, 40 k-points, 2 steps) to 7.5 min (12 atoms, 36 k-points, 30 steps) on 16 vCPUs (Intel Xeon), summing to 16 min.", "r²SCAN+rVV10 single point with band energies, 4 runs (24 atoms, spin-polarised): from 69 s (16 k-points, bands at 10 k-points) to 2.9 min (48 k-points, bands at 66 k-points) on 16 vCPUs (Intel Xeon), summing to 7.4 min.", "r²SCAN+rVV10+SOC single point with band energies, 2 runs (24 atoms, 16 k-points): 13 min (bands at 10 k-points) and 64 min (with a search for the band edges over many further k-points) on 16 vCPUs (Intel Xeon).", "Together these used 30 vCPU-hours."]}}